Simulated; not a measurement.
{"formula": "WMo3Se8", "space_group": "P-6m2", "property": "thermal expansion", "method": {"name": "the quasi-harmonic approximation to first order (Grüneisen's relation), by finite displacements in r²SCAN+rVV10", "program": "The DFT code for the forces and stresses, with our own scripts for the phonons and their sums", "known_error": "In our test of r²SCAN+rVV10 on four simple layered crystals, none of them a halide, a metal or a magnet, the mean coefficient was up to 15% from the measured one, and an axis's up to a third."}, "notes": ["The phonons are frozen waves at the 4 distinct wavevectors of a superlattice 13.2 Å across, in supercells of up to 48 atoms, with the crystal pulled and pushed by up to 0.8%. The modes that bend and part the layers lie in a small part of the zone, so our own scripts interpolate the force constants to a dense mesh, leaving out the long-range field of any polar mode.", "The modes and the stiffness are kept as at 0 K, so above 300 K a real crystal's coefficient usually rises further than these do.", "The full quasi-harmonic approximation, which lets the crystal soften as it swells, tends to overshoot in insulators. Here the full approximation takes each frequency as a straight line in the strain. In our test on seven cubic crystals, a fifth to a third of its rise over the first-order value came from that simplification.", "The listed modes are at the volume of 0 K, and their Grüneisen parameters are for pressure from all sides. A single mode's is less sure than a group's, above all at a low frequency.", "Left out are defects, melting and other changes of phase, and any anharmonicity beyond the modes' shift with strain.", "A mean coefficient is over the directions, and at one temperature unless a range is named. The bulk moduli are Reuss's bound. Those at 0 and 300 K are the static lattice's at those temperatures' volumes, so they have only the softening that comes from swelling. The modes are grouped by frequency, and their Grüneisen parameters are weighted by heat capacity. Those, the thermal pressures and any compliances are at the volume of 0 K with zero-point motion, and the mean coefficient is the thermal pressure over three times the modulus there.", "Wavevectors q are in the reciprocal axes of the conventional cell.", "The values leave out spin–orbit coupling."], "caution": "Some of these results are doubtful; see the notes after them.", "structure": {"cell": {"a": 3.304, "c": 26.215}, "sites": [["W", "1a", 0, 0, 0], ["Mo", "1b", 0, 0, 0.5], ["Mo", "2h", "1/3", "2/3", 0.2502], ["Se", "2g", 0, 0, 0.187], ["Se", "2g", 0, 0, 0.3135], ["Se", "2h", "1/3", "2/3", 0.0635], ["Se", "2h", "1/3", "2/3", 0.4368]], "relaxed_in": "r²SCAN+rVV10", "starting_structure": "an ordered model of a disordered alloy, made by putting other elements into a structure from the Materials Project or the Crystallography Open Database and relaxing it with the learned potential PET-OMat"}, "values": {"mean_linear_expansion_at_300_K_1e-6_per_K": 7.9, "expansion_by_axis_at_300_K_1e-6_per_K": {"a": 6.9, "b": 6.9, "c": 10.0}, "thermal_pressure_by_axis_at_300_K_MPa_per_K": {"a": 1.7, "b": 1.7, "c": 0.62}, "compliances_at_0_K_per_TPa": {"S11 + S12": 4.39, "S13": -1.03, "S33": 21.9}, "mean_linear_expansion_by_temperature_1e-6_per_K": {"100 K": 5.5, "200 K": 7.4, "300 K": 7.9, "400 K": 8.1, "500 K": 8.2, "700 K": 8.3, "1000 K": 8.4, "1300 K": 8.4}, "mean_linear_expansion_from_300_to_1000_K_1e-6_per_K": 8.3, "fully_quasi_harmonic_expansion_at_300_K_1e-6_per_K": 8.4, "mean_gruneisen_parameter_at_300_K": 0.49, "mean_frequency_by_third_of_the_modes_cm-1": {"lowest": 111, "middle": 204, "highest": 287}, "gruneisen_parameter_by_third_of_the_modes": {"lowest": 0.8, "middle": 0.4, "highest": 0.3}, "part_of_mean_expansion_by_third_of_the_modes_1e-6_per_K": {"lowest": 4.4, "middle": 2.0, "highest": 1.6}, "thermal_pressure_at_300_K_MPa_per_K": 0.89, "zero_point_swelling_percent_of_volume": 0.28, "volume_at_300_K_Å3_per_atom": 20.82, "density_at_300_K_g_per_cm3": 7.33, "static_bulk_modulus_GPa": 38, "bulk_modulus_at_0_K_GPa": 38, "bulk_modulus_at_300_K_GPa": 36, "heat_capacity_at_constant_pressure_at_300_K_J_per_K_mol_atoms": 23.0, "specific_heat_at_300_K_J_per_g_K": 0.25, "calculated_wavevectors": [{"at": "Γ", "modes_as_cm-1_and_gruneisen_parameter": [[16, 6.3], [16, 6.3], [17, 6.3], [17, 6.3], [24, 6.4], [24, 6.4], [28, 8.1], [30, 8.2], [42, 8.2], [168, 0.2], [168, 0.2], [169, 0.3], [169, 0.3], [169, 0.3], [169, 0.3], [175, 0.26], [175, 0.26], [244, 0.19], [245, 0.31], [247, 0.38], [247, 0.21], [247, 0.21], [253, 0.32], [286, 0.22], [286, 0.22], [286, 0.22], [286, 0.22], [287, 0.23], [287, 0.23], [308, 0.23], [353, 0.19], [355, 0.22], [355, 0.23]]}, {"at": "q = (1/4, 0, 0)", "modes_as_cm-1_and_gruneisen_parameter": [[68, 1.3], [73, 1.5], [74, 1.4], [75, 1.4], [76, 0.5], [81, 0.4], [83, 0.6], [84, 0.8], [113, 0.4], [130, 0.4], [131, 0.5], [132, 0.5], [177, 0.24], [177, 0.3], [178, 0.34], [185, 0.27], [199, 0.28], [200, 0.36], [201, 0.44], [208, 0.36], [224, 0.29], [224, 0.34], [224, 0.32], [225, 0.33], [245, 0.24], [266, 0.29], [280, 0.28], [286, 0.26], [286, 0.26], [286, 0.27], [293, 0.28], [294, 0.31], [295, 0.34], [326, 0.26], [326, 0.27], [326, 0.27]]}, {"at": "M", "modes_as_cm-1_and_gruneisen_parameter": [[99, 0.3], [109, 0.2], [110, 0.4], [111, 0.5], [124, 0.4], [130, 0.2], [134, 0.4], [137, 0.6], [140, 0.8], [161, 0.1], [163, 0.2], [164, 0.3], [184, 0.26], [184, 0.32], [185, 0.37], [193, 0.3], [203, 0.32], [205, 0.46], [207, 0.54], [214, 0.5], [222, 0.38], [222, 0.43], [223, 0.44], [231, 0.38], [241, 0.28], [258, 0.36], [265, 0.34], [281, 0.3], [281, 0.3], [281, 0.31], [294, 0.36], [294, 0.37], [295, 0.38], [296, 0.35], [297, 0.35], [297, 0.35]]}, {"at": "q = (1/4, 1/4, 0)", "modes_as_cm-1_and_gruneisen_parameter": [[111, 0.3], [116, 0.5], [125, 0.5], [127, 0.6], [128, 0.3], [129, 0.8], [132, 0.3], [134, 0.4], [135, 0.5], [146, 0.2], [147, 0.3], [149, 0.4], [195, 0.32], [196, 0.39], [197, 0.44], [204, 0.29], [205, 0.37], [206, 0.41], [207, 0.5], [212, 0.34], [213, 0.38], [213, 0.41], [215, 0.46], [220, 0.36], [248, 0.31], [254, 0.35], [261, 0.32], [281, 0.33], [281, 0.35], [282, 0.36], [295, 0.34], [295, 0.35], [295, 0.35], [297, 0.33], [297, 0.34], [297, 0.35]]}]}, "ground_state": {"method": "r²SCAN+rVV10", "program": "dft", "energy_above_hull_meV_per_atom": 0, "magnetic_order": "none"}, "notes_on_the_results": {"notes": ["As a check, a set that samples the zone more coarsely (the 3 distinct wavevectors of a superlattice 9.9 Å across, in supercells of up to 36 atoms) gives a mean coefficient of 7.8 × 10⁻⁶/K and a mean Grüneisen parameter of 0.48. Along an axis the two sets' coefficients differ by up to 0.4 × 10⁻⁶/K.", "In the coarser set of wavevectors, the Grüneisen parameters of the groups of modes differ by up to 0.02, and their mean frequencies by up to 1%.", "No mode at these wavevectors has a negative Grüneisen parameter.", "In DFT the crystal has no imaginary mode at the wavevectors that were calculated for these numbers, at the volume that it has at rest. It is stable throughout the zone in the learned potentials PET-OMAD and PET-MAD, on structures that the potentials relaxed and DFT didn't.", "In its harmonic spectrum, by frozen waves, a mode at Γ or on the zone's boundary is too soft, beside the calculation's noise, to be sure of its frequency or that it's real.", "The remaining notes are on the crystal's structure and ground state.", "At its size, the gap in r²SCAN+rVV10 is typically 20 to 40% too narrow, by our tests, and can be under half the real one."]}, "run_times": {"this_property": ["The learned potential PET-OMAD, relaxation, and quasi-harmonic phonons in supercells (12-atom unit cell): 57 s on 4 vCPUs (Intel Xeon).", "The learned potential PET-MAD, relaxation, and quasi-harmonic phonons in supercells (12-atom unit cell): 88 s on 4 vCPUs (Intel Xeon).", "The learned potential PET-OMat, relaxation (12 atoms): 19 s on 4 vCPUs (Intel Xeon).", "r²SCAN+rVV10 single point, 20 runs (12 atoms, 294 k-points): 40 to 62 s each on 4 vCPUs (AMD EPYC), summing to 18 min.", "r²SCAN+rVV10 single point, 320 runs: from 32 s (12 atoms, 260 k-points) to 4.2 min (48 atoms, 56 k-points) on 16 vCPUs, summing to 9.7 h.", "Together these used 157 vCPU-hours."]}}